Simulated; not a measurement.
{"formula": "C15H13ClN2O", "space_group": "P2_1", "property": "effective masses", "method": {"name": "r²SCAN+rVV10 without spin–orbit coupling or phonons, as the bare bands' conductivity masses, averaged over each edge's carriers at 300 K", "program": "The DFT code and BoltzTraP2 26.3.1"}, "notes": ["A carrier's mass is the harmonic mean over directions.", "The distance to the next band is the least at one k-point, among the states within 0.1 eV of the edge.", "A density-of-states mass gives the effective density of states at 300 K, and can lie under the conductivity mass where a band isn't parabolic.", "Coordinates of k are in the reciprocal axes of the conventional cell.", "The remaining notes are on the crystal's structure and ground state.", "In a crystal of molecules, the gap in r²SCAN+rVV10 was typically 35 to 45% narrower than by G₀W₀ in our tests."], "caution": "Some of these results are doubtful; see the notes after them.", "values": {"electron_mass_mₑ": 10, "electron_masses_by_direction_mₑ": {"at 15° from the normal to the ab plane": 6.8, "along b": 8.8, "at 15° from a": 35}, "electron_density_of_states_mass_mₑ": 6.7, "effective_density_of_conduction_states_at_300_K_per_cm3": 4.3e+20, "conduction_bottom_at": "zone-boundary point k = (0.5, 0, −0.5)", "distance_to_the_next_conduction_band_eV": 0.0, "hole_mass_mₑ": 7.3, "hole_masses_by_direction_mₑ": {"along b": 5.0, "at 12° from [101]": 6.2, "at 24° from [10−1]": 20}, "hole_density_of_states_mass_mₑ": 8.4, "effective_density_of_valence_states_at_300_K_per_cm3": 6.1e+20, "valence_top_at": "near k = (0.49, 0.29, 0.01)", "distance_to_the_next_valence_band_eV": 0.0}, "structure": {"cell": {"a": 6.511, "b": 7.818, "c": 12.74, "beta": 100.1}, "sites": [["C", "2a", 0.0347, 0.0079, 0.1542], ["C", "2a", 0.097, 0.9097, 0.2446], ["C", "2a", 0.1742, 0.0351, 0.0848], ["C", "2a", 0.179, 0.5, 0.5407], ["C", "2a", 0.2804, 0.7792, 0.6973], ["C", "2a", 0.2976, 0.8393, 0.2657], ["C", "2a", 0.3006, 0.3654, 0.2468], ["C", "2a", 0.3493, 0.8734, 0.7894], ["C", "2a", 0.3508, 0.6289, 0.5295], ["C", "2a", 0.3662, 0.7372, 0.3613], ["C", "2a", 0.3729, 0.9643, 0.1031], ["C", "2a", 0.3694, 0.2709, 0.3386], ["C", "2a", 0.4207, 0.7268, 0.6326], ["C", "2a", 0.4334, 0.8653, 0.1935], ["C", "2a", 0.4412, 0.4168, 0.1825], ["H", "2a", -0.0104, 0.8848, 0.2989], ["H", "2a", 0.0547, 0.1545, 0.5394], ["H", "2a", 0.1203, 0.5631, 0.8629], ["H", "2a", 0.1288, 0.9551, 0.4896], ["H", "2a", 0.1167, 0.7455, 0.6759], ["H", "2a", 0.1372, 0.3994, 0.2251], ["H", "2a", 0.2393, 0.9133, 0.8395], ["H", "2a", 0.2599, 0.2298, 0.3887], ["H", "2a", 0.3863, 0.4913, 0.1113], ["H", "2a", 0.4116, 0.31, 0.7901], ["H", "2a", 0.4781, 0.9871, 0.0475], ["H", "2a", 0.4828, 0.5514, 0.5134], ["H", "2a", 0.497, 0.6504, 0.359], ["O", "2a", 0.2262, 0.363, 0.5874], ["N", "2a", 0.017, 0.0422, 0.5002], ["N", "2a", 0.2782, 0.747, 0.4431], ["Cl", "2a", 0.0966, 0.1611, 0.9729]], "relaxed_in": "r²SCAN+rVV10", "starting_structure": "a measured one from the Crystallography Open Database"}, "ground_state": {"method": "r²SCAN+rVV10", "program": "dft", "energy_above_hull_meV_per_atom": 229, "magnetic_order": "none"}, "notes_on_the_results": {"notes": ["HSE06 puts the valence top at zone-boundary point k = (0, 0, 0.5), so the holes' masses may differ from these.", "The remaining notes are on the crystal's structure and ground state.", "Its volume ends 7% smaller than in the measured structure from which it began. The calculation leaves out thermal and zero-point expansion."], "on_the_method": {"known_error": "We have no test on crystals of molecules or on bands as narrow as its electrons' and holes', whose masses depend strongly on the functional, and whose real carriers often hop as small polarons."}}, "run_times": {"this_property": ["r²SCAN+rVV10 single point with band energies, 6 runs (64 atoms, 16 k-points): from 11 s (bands at 1 k-point) to 4.7 min (bands at 320 k-points) on 16 vCPUs, summing to 8.5 min.", "BoltzTraP2, band interpolation and Boltzmann transport (64 atoms, 6 bands, 403 irreducible k-points): 4 s on 4 vCPUs (AMD EPYC).", "Together these used 2.3 vCPU-hours."]}}